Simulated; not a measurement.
{"formula": "LaMg5Zn2", "space_group": "Immm", "property": "relaxed structure and formation energy", "method": {"name": "r²SCAN", "program": "dft", "known_error": "On alloys and other crystals with few anions or none in our tests, it missed measured formation enthalpies by 0.05 eV per atom and volumes by 1.5% on average. Its competing phases and elements may have used any of our builds. Put on one zero, their energies agreed within 0.13 meV per atom in nine of ten, but about one magnetic run in fifty ended in another state."}, "notes": ["A learned potential took the relaxation's first steps, and DFT finished it. No distortion of lower symmetry was looked for, except any that an order of spins or orbitals brings, so the crystal may be unstable against one.", "The hull is built from a list of measured and predicted phases of these elements, in the same method. Most of those were relaxed by a learned potential and then loosely by DFT, which in a few left the potential's cell as it was.", "The states at the Fermi level are averaged over about 0.1 eV.", "A label such as Mg1 counts that element's sites, in the structure's order.", "The formation energy is relative to double hcp La, hcp Mg and hcp Zn.", "Our list of phases has no other structure of this formula, so none was compared."], "structure": {"cell": {"a": 4.146, "b": 8.293, "c": 10.621}, "sites": [["La", "2a", 0, 0, 0], ["Mg", "2d", 0.5, 0, 0.5], ["Mg", "8l", 0, 0.1891, 0.3466], ["Zn", "4j", 0.5, 0, 0.2356]], "relaxed_in": "r²SCAN", "before_relaxation": {"source": "a calculated one from the Alexandria database", "space_group": "Immm", "cell": {"a": 4.211, "b": 8.327, "c": 10.543}, "sites": [["La", "2a", 0, 0, 0], ["Mg", "2d", 0.5, 0, 0.5], ["Mg", "8l", 0, 0.1891, 0.3476], ["Zn", "4j", 0.5, 0, 0.2337]]}}, "values": {"formation_energy_eV_per_atom": -0.176, "energy_above_hull_meV_per_atom": 7, "cohesive_energy_eV_per_atom": 2.1, "band_gap_eV": 0.0, "states_at_fermi_level_per_eV_per_atom": 0.41, "unenhanced_sommerfeld_coefficient_mJ_per_K2_per_mol_of_atoms": 0.96, "density_g_per_cm3": 3.56, "volume_Å3_per_atom": 22.82, "magnetic_order": "none", "dimensions_of_bonding": 3, "is_polar": false, "nearest_neighbours_Å": {"Mg–Zn": 2.72, "La–Zn": 3.25}, "neighbours": {"La": "4 Zn at 3.25 Å and 8 Mg at 3.69 Å", "Mg1": "2 Zn at 2.81 Å and 8 Mg at 3.07 Å", "Mg2": "3 Zn (1 at 2.72 and 2 at 2.85 Å), 6 Mg at 3.07 to 3.26 Å and 2 La at 3.69 Å", "Zn": "7 Mg (2 at 2.72, 1 at 2.81 and 4 at 2.85 Å) and 2 La at 3.25 Å"}, "lowest_mixture_of_other_formulas": [{"formula": "LaMg8Zn4", "space_group": "I4/mmm", "share_of_atoms": 0.448, "formation_energy_eV_per_atom": -0.171, "structure_is_from": "Alexandria"}, {"formula": "La2Mg17", "space_group": "P6_3/mmc", "share_of_atoms": 0.328, "formation_energy_eV_per_atom": -0.093, "structure_is_from": "the Materials Project"}, {"formula": "LaMgZn2", "space_group": "Fm-3m", "share_of_atoms": 0.224, "formation_energy_eV_per_atom": -0.341, "structure_is_from": "the Materials Project"}], "energy_above_that_mixture_meV_per_atom": 7}, "notes_on_the_results": {"notes": ["The relaxed crystal is itself among the listed phases, one from Alexandria.", "No lower state came from starting with parallel or opposed spins."]}, "run_times": {"relaxation_and_ground_state": ["The learned potential PET-MAD, first guess at the structure, which DFT may not use (8 atoms): 14 s on 4 vCPUs (AMD EPYC).", "r²SCAN single point, 7 runs (8 atoms): from 11 s (72 k-points, spin-polarised) to 19 s (288 k-points, spin-polarised, light settings) on 4 vCPUs (AMD EPYC), summing to 1.7 min.", "r²SCAN single point, 3 runs (16 atoms, spin-polarised, light settings): from 10 s (144 k-points) to 16 s (160 k-points) on 16 vCPUs (AMD EPYC), summing to 37 s.", "r²SCAN relaxation, 2 runs (8 atoms): 11 s (288 k-points, 7 steps) and 14 s (540 k-points, 5 steps) on 16 vCPUs (AMD EPYC).", "r²SCAN single point with band energies (8 atoms, 288 k-points, bands at 192 k-points): 9 s on 16 vCPUs (AMD EPYC).", "Together these used 27 vCPU-minutes."]}}